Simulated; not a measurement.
{"formula": "PoO2", "space_group": "Fm-3m", "property": "point defect", "of": {"defect": "Y on Po's site"}, "method": {"name": "HSE06 supercell at one k-point, with the atoms held where r²SCAN left them after a search in PBEsol, and corrected for its size", "program": "VASP 6.6.1, with our DFT code for the band gap and the permittivities, and pydefect 0.10.1 for the correction", "known_error": "Only two deep acceptors' levels were checked, which were 0.06 and 0.13 eV deeper than measured."}, "notes": ["Charges from +3 to −1 were calculated, in a supercell of 60 atoms whose images lie 10.2 Å apart. There, at one mean-value k-point, away from Γ, VASP relaxed 14 defect structures with PBEsol, and then, with r²SCAN, the best at each charge that the defect held. A relaxation stops, often at its first step in the second functional, once it is predicted to gain under 4 meV more in the first or 8 meV in the second, and that gain is counted. One that runs out of steps may have up to 50 meV left. The size correction (after Kumagai and Oba) uses a static permittivity of over 200.", "This Y has no valence electron left to give once the defect's charge is −1, so at +3 the further holes are on the host's atoms. Only the nearest neighbours are listed, so longer bonds may be left out.", "In such a compound of Po, HSE06's gap may be too wide as well as too narrow, and the levels' depths err with it.", "The remaining notes are on the crystal's structure and ground state.", "A real form can lie above another if it is made at high pressure or temperature. DFT can also misrank two forms, as r²SCAN puts rutile above anatase, and hcp Co above bcc.", "Nearly all the compounds of Po from which the hull is built are copies of like elements' compounds, so a missing competing phase is likelier than usual.", "Without spin–orbit coupling, the gap in r²SCAN of a compound of Pb, Bi or Po can be far wider than the real one, as it is in PbTe and Bi₂Te₃.", "With spin–orbit coupling a gap in r²SCAN is usually too narrow, so it needn't be nearer the real one than the gap without."], "caution": "Some of these results are doubtful; see the notes after them.", "values": {"host_band_gap_eV": 2.58, "stable_charges": null, "transition_levels": [{"charges": "+3/+2", "above_valence_band_eV": null, "below_conduction_band_eV": null}, {"charges": "+2/-1", "above_valence_band_eV": null, "below_conduction_band_eV": null}]}, "structure": {"cell": {"a": 5.453}, "sites": [["Po", "4a", 0, 0, 0], ["O", "8c", 0.25, 0.25, 0.25]], "relaxed_in": "r²SCAN", "starting_structure": "a measured one from the Crystallography Open Database"}, "ground_state": {"method": "r²SCAN", "program": "our DFT code", "energy_above_hull_meV_per_atom": 73, "magnetic_order": "none"}, "notes_on_the_results": {"notes": ["VASP then ran HSE06 on four of the defect's structures and on the perfect cell, with the atoms held. Those are the states that were stable in r²SCAN or might become so, and the hybrid hasn't tested any other charge. The valence-band top is the perfect cell's highest level, moved by r²SCAN's step from its k-point to the true top, and the gap of 2.6 eV is HSE06's by our DFT code. These values leave out spin–orbit coupling, which narrows the ground state's gap by 0.62 eV.", "As the Fermi level rises through the gap, the defect's charge seems to go from +3 to +2, then −1. (+3/+2) isn't settled, and came out 0.69 eV above the valence-band top and 1.89 eV below the conduction-band bottom. (+2/−1) isn't settled: at a charge of 0, the search for a trapped hole found only one that has at most a quarter of its orbital on any one atom, and whose depth this method can't give. Whatever that state's energy, the charges +1 and −1 cross 0.67 eV above the valence-band top and 1.92 eV below the conduction-band bottom, so the acceptor level is at least that deep. The charge of +2 may not be stable at all, since the state at a charge of 0 may lie lower.", "Counting from the valence-band top, the study from r²SCAN's energies, in the same gap, has (+3/−1) unsettled at 0.48 eV.", "At a charge of −1, it has 8 O at 2.38 Å, where Po had 8 O at 2.36 Å. At a charge of +2, with one unpaired electron and 89% of the atoms' spin on two O, it has 8 O at 2.24 to 2.37 Å, where Po had 8 O at 2.36 Å, and lies 0.4 Å off the site, and one O atom has moved 0.8 Å off its site, and two O have formed a bond of 1.37 Å. At a charge of +3, it has 8 O at 2.24 to 2.50 Å, where Po had 8 O at 2.36 Å, and 2 O atoms have moved 0.9 Å off their sites, and two O have formed a bond of 1.52 Å.", "At a charge of +2, HSE06 leaves a force of 1.5 eV/Å, net of any in the perfect cell, on an atom, so that state might gain up to some tenths of an eV by relaxing.", "These further numbers aren't settled. By HSE06's own states, at +3, +2, +1 and −1, (+2/−1) lies 0.72 eV above the valence-band top.", "The remaining notes are on the crystal's structure and ground state.", "Its volume ends 9% smaller than in the measured structure from which it began, which is beyond the usual error.", "The crystal lies 73 meV per atom above another structure of this formula, one built by analogy with a form of TeO₂, in space group Pbca."]}, "run_times": {"this_property": ["Our DFT code, r²SCAN single point (3 atoms, 6×6×6 k-mesh): 2 s on 4 vCPUs (AMD EPYC).", "Our DFT code, HSE06 single point with band energies (3 atoms, 6×6×6 k-mesh, bands at 2 k-points): 9 s on 16 vCPUs (AMD EPYC).", "Our DFT code, r²SCAN single point with band energies (3 atoms, 432 k-points, bands at 4 k-points): 2 s on 4 vCPUs (AMD EPYC).", "Our DFT code, r²SCAN DFPT Γ-point phonons, permittivity and Born charges with their ground state (3 atoms, 6×6×6 k-mesh, 6×6×6 k-mesh for the field's response in a reduced basis, 10×10×10 k-mesh for the sum of the electric susceptibility): 22 s on 4 vCPUs (Intel Xeon 6975P-C).", "Our DFT code, r²SCAN DFPT Γ-point phonons with their ground state (3 atoms, 1,024 k-points): 1.9 min on 4 vCPUs (AMD EPYC 7R43).", "pydefect, finite-size charge corrections, 24 runs: 1 to 3 s each on 4 vCPUs, summing to 56 s.", "Its runs, timed or not, include those on the perfect crystal, and the semilocal search for the defect's structures."]}}